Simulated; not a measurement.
{"formula": "RbBiS2", "space_group": "R3m", "property": "relaxed structure and formation energy", "method": {"name": "r²SCAN+rVV10", "program": "dft"}, "notes": ["A learned potential took the relaxation's first steps, and DFT finished it. No distortion of lower symmetry was looked for, except any that an order of spins or orbitals brings, so the crystal may be unstable against one.", "The values with spin–orbit coupling rest on a further run, with no atom moved. All the others leave it out. In our tests on four compounds of Pb, formation energies lay 0.12 eV per atom below measured enthalpies on average without the coupling, and 0.03 below with it.", "The hull is built from a list of measured and predicted phases of these elements, in the same method. Most of those were relaxed by a learned potential and then loosely by DFT, which in a few left the potential's cell as it was.", "Without spin–orbit coupling, which lowers free atoms of Tl, Pb, Bi and Po, the cohesive energy is too high.", "A label such as S1 counts that element's sites, in the structure's order.", "The formation energy is relative to bcc Rb, rhombohedral Bi and orthorhombic S₈.", "Without spin–orbit coupling, the gap in r²SCAN+rVV10 of a compound of Pb, Bi or Po can be far wider than the real one, as it is in PbTe and Bi₂Te₃.", "With spin–orbit coupling a gap in r²SCAN+rVV10 is usually too narrow, so it needn't be nearer the real one than the gap without."], "structure": {"cell": {"a": 4.111, "c": 23.306}, "sites": [["Rb", "3a", 0, 0, 0], ["Bi", "3a", 0, 0, 0.1684], ["S", "3a", 0, 0, 0.5692], ["S", "3a", 0, 0, 0.7674]], "relaxed_in": "r²SCAN+rVV10", "before_relaxation": {"source": "a calculated one from the Alexandria database", "space_group": "R3m", "cell": {"a": 4.171, "c": 23.548}, "sites": [["Rb", "3a", 0, 0, 0], ["Bi", "3a", 0, 0, 0.1688], ["S", "3a", 0, 0, 0.5688], ["S", "3a", 0, 0, 0.7686]]}}, "values": {"formation_energy_eV_per_atom": -0.918, "energy_above_hull_meV_per_atom": 16, "cohesive_energy_eV_per_atom": 3.3, "band_gap_eV": 1.66, "gap_is_direct": false, "least_direct_gap_eV": 1.99, "density_g_per_cm3": 5.24, "volume_Å3_per_atom": 28.43, "magnetic_order": "none", "formation_energy_with_spin_orbit_eV_per_atom": -0.83, "band_gap_with_spin_orbit_eV": 1.17, "least_direct_gap_with_spin_orbit_eV": 1.5, "dimensions_of_bonding": 3, "is_polar": true, "nearest_neighbours_Å": {"Bi–S": 2.85, "Rb–S": 3.28}, "neighbours": {"Rb": "6 S (3 at 3.28 and 3 at 3.34 Å) [RbS₆ trigonal prism]", "Bi": "6 S at 2.85 Å [BiS₆ octahedron]", "S1": "3 Bi at 2.85 Å and 3 Rb at 3.28 Å", "S2": "3 Bi at 2.85 Å and 3 Rb at 3.34 Å"}, "shortest_distances_of_other_pairs_Å": {"Rb–Bi": 3.92}, "lowest_mixture_of_other_formulas": [{"formula": "Rb3Bi7S12", "space_group": "Cm", "share_of_atoms": 0.611, "formation_energy_eV_per_atom": -0.716, "structure_is_by_analogy": true}, {"formula": "Rb3BiS3", "space_group": "P2_13", "share_of_atoms": 0.389, "formation_energy_eV_per_atom": -1.137, "structure_is_by_analogy": true}], "energy_above_that_mixture_meV_per_atom": -38}, "measured": ["Measured on RbBiS2 (R-3m): band gap 1.36 eV (300 K, thermal gap)."], "notes_on_the_results": {"notes": ["Through its 6 S, Bi shares edges with 6 Bi. That count leaves out Rb.", "The crystal lies 16 meV per atom above another structure of this formula, one from the Materials Project in space group R-3m. That structure has a formation energy of −0.934 eV per atom and 28.4 Å³ per atom, and is listed with 4 atoms in its primitive cell. On its own mesh of k-points, that structure's gap is 1.7 eV in r²SCAN+rVV10. The Materials Project or the COD lists a sample in that space group.", "No moments survive from a start with parallel spins.", "The band gap is indirect, from a point near k = (0.29, 0.36, 1) to the zone-boundary point k = (0, 0, 1.5). The least direct gap lies at the zone-boundary point k = (0, 0, 1.5). Here k is in the reciprocal axes of the conventional cell."], "on_the_method": {"known_error": "On compounds with a large volume per atom in our tests, it missed measured formation enthalpies by 0.06 eV per atom and volumes by 1.7% on average. Its competing phases and elements may have used any of our builds. Put on one zero, their energies agreed within 0.13 meV per atom in nine of ten, but about one magnetic run in fifty ended in another state."}}, "run_times": {"relaxation_and_ground_state": ["The learned potential PET-MAD, first guess at the structure, which DFT may not use (4 atoms): 10 s on 4 vCPUs (AMD EPYC).", "r²SCAN+rVV10 single point, 3 runs (4 atoms): from 5 s (50 k-points) to 9 s (392 k-points) on 4 vCPUs (Intel Xeon), summing to 23 s.", "r²SCAN+rVV10 relaxation (4 atoms, 100 k-points, 5 steps): 9 s on 4 vCPUs (Intel Xeon).", "r²SCAN+rVV10 single point with band energies, 2 runs (4 atoms, 100 k-points): 10 s (bands at 69 k-points) and 10 s (bands at 41 k-points) on 4 vCPUs (Intel Xeon).", "r²SCAN+rVV10+SOC single point with band energies (4 atoms, 50 k-points, bands at 11 k-points): 10 s on 4 vCPUs (Intel Xeon).", "r²SCAN+rVV10+SOC single point with band energies (4 atoms, 50 k-points, with a search for the band edges over many further k-points): 8 s on 16 vCPUs (Intel Xeon).", "Together these used 6.9 vCPU-minutes."]}}